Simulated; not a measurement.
{"material": "amorphous La₀.₇Al₀.₃O₀.₉₁N₀.₃₉ on Ge", "family": "amorphous insulators on silicon, germanium and other cubic channels", "design": {"channel": "Ge", "host": "La", "guest": "Al", "share": 0.3, "nitrogen": 0.3}, "what": "band alignment of amorphous La₀.₇Al₀.₃O₀.₉₁N₀.₃₉ and Ge(001), as the mean of 10 stacks", "method": "A stack is periodic, with two abrupt interfaces on Ge(001), and has no native oxide, interlayer, hydrogen or fixed charge. The insulator has just enough extra anions to take the electrons of the faces' cut bonds. The insulator was melted and quenched between the faces by the learned potential PET-MAD, with every mass set to 25 u, under restraints that keep the channel whole, its back bonds free of anions, the anions apart and the film unpolarised. Then r²SCAN relaxed it for up to about eight steps at one k-point, with the channel's inner planes held, and lined up the two sides by the potentials at their atoms. The insulator's edges are medians over 6 cells of the glass alone, which PET-MAD quenched and r²SCAN relaxed. They are from PBE0 with 1/ε∞ of exact exchange, in one snapshot of PET-MAD's zero-point and 300 K vibrations. The channel's edges are HSE06's at r²SCAN's lattice, with the valence edge raised as spin–orbit coupling raises r²SCAN's. The code is our DFT code, but for the channel's lattice and spin–orbit shift and the glass's ε∞, which are VASP's. The optical permittivity is from r²SCAN in VASP.", "check_against_measurements": {"summary": "This method failed its check, against internal photoemission from one group on 12 channels and photoemission from seven groups on silicon. Between channels, a change in the insulator's conduction edge over the channel's valence edge was 0.68 eV off (root mean square), where 0.5 was allowed and predicting no change gives 0.70. A change of insulator was 0.69 eV off for electrons, against 0.64, and 0.87 for holes, against 0.92. Without silica, both were about twice as far off as predicting no change. Against internal photoemission, the conduction edges of insulators other than silica lay 0.5 eV too low on silicon, on average, and 0.5 eV too high on germanium. Barriers for holes were 0.7 eV too high on average, and Al₂O₃'s and HfO₂'s on silicon 0.9 to 2.3 eV too high. Nine of the alloy channels weren't compared, SiGe among them. The channel's gap, which the barrier for electrons subtracts, is unchecked, as are the density, the permittivity and the bonds.", "properties": {}}, "caveats": ["The potential feels no long-range field, and it sets where the ions near the interface end up, and so the interface's dipole. Melting eight pairs again in r²SCAN moved their mean barriers by up to 0.7 eV, and the standard errors leave that out.", "A stack has a gap if r²SCAN gives it over 0.3 eV at its one k-point. The others are averaged in, and the mean is unsound if they are the majority.", "By our own rule, a cell is partly crystallised if its cations' strongest Bragg peak is over half a perfect crystal's. Glassy ones have 0.15 to 0.4 of it, and some lie between.", "The hybrid's gaps of these glasses can miss those of real films by about 2 eV either way. Silica's is 9.9 eV against a measured 8.9 (Afanas'ev and Stesmans, 2000)."], "against_photoemission": "This very pair wasn't compared. In the check's Hf₂La₂O₇ on Ge, the insulator's conduction edge over the channel's valence edge is 0.71 eV above one group's measured value, and the barrier for holes is 0.65 eV below what follows from that group's gap of the insulator. Nitrogen moves the valence edge, and this design may miss by another amount.", "percent_of_stacks_with_a_gap": 20.0, "channel_gap_ev": 0.618, "values": {"electron_barrier_ev": null, "hole_barrier_ev": null, "insulator_gap_ev": 3.616, "density_g_cm3": 5.341, "optical_permittivity": 4.471}, "standard_errors_of_sampling": {"electron_barrier_ev": 0.109, "hole_barrier_ev": 0.088, "insulator_gap_ev": 0.059, "density_g_cm3": 0.03, "optical_permittivity": 0.02}, "standard_deviation_between_stacks_ev": 0.254, "with_the_glass_edges_from": {"r2scan": {"electron_barrier_ev": null, "hole_barrier_ev": null}, "hse06": {"electron_barrier_ev": null, "hole_barrier_ev": null}, "dielectric_dependent_pbe0_at_rest": {"electron_barrier_ev": null, "hole_barrier_ev": null}}, "partly_crystallised_but_counted_with_the_rest": {"stacks": "0 of 10", "cells_of_the_glass": "0 of 6"}, "definitions": "The barrier for holes is the channel's valence edge less the insulator's, and that for electrons is the insulator's conduction edge less the channel's. By our own rule, the glass's valence edge passes over one filled level for every 20 anions, which in oxides usually puts it 0.2 to 0.7 eV under the highest, and with nitrogen can put it further. Its conduction edge passes over up to as many empty levels that are spread over fewer than ten atoms.", "notes_on_the_results": {"why_null": "Most of this design's stacks have no gap, so charge can cross their interfaces and pin the line-up. The mean barriers are left null, as are those of each stack with no gap."}, "run_times": ["r²SCAN and HSE06 on the channel's crystal in our DFT code (8 atoms): 44 s on 16 vCPUs (Intel Xeon).", "melt, quench and vibrations of the glass with PET-MAD, 6 runs (99 atoms): 1,739 to 2,345 s each on 4 vCPUs (AMD EPYC).", "r²SCAN relaxation of the glass in our DFT code, 6 runs (99 atoms): 188 to 431 s each on 16 vCPUs (AMD EPYC).", "levels of the glass in our DFT code, once with HSE06 and twice with dielectric-dependent PBE0, 6 runs (99 atoms): 230 to 363 s each on 16 vCPUs (AMD EPYC).", "melt and quench of the insulator on the channel with PET-MAD, 10 runs (224 atoms): 849 to 2,322 s each on 16 vCPUs (AMD EPYC).", "r²SCAN relaxation of the stack in our DFT code, 10 runs (224 atoms): 417 to 1,387 s each on 16 vCPUs (Intel Xeon)."]}